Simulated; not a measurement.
{"material": "amorphous SiO₂/largely crystalline HfO₂ with an oxide layer of 75% Ta and 25% Ba", "family": "dipole layers between amorphous silica and largely crystalline hafnia", "design": {"dopant": "Ta", "codopant": "Ba", "share": 25}, "added_cations_1e14_per_cm2": {"Ba": 1.81, "Ta": 5.44}, "method": "Learned potentials made this structure. NEP89 quenched the two films, and PET-MAD relaxed them, and then, with every mass set to 25 u, melted the middle of the stack at 5000 K, held it at 3200 K for 4.5 ps, cooled it to 1400 K in 9 ps and then to 100 K, and relaxed it. r²SCAN at 500 eV (PAW, Γ point, dipole correction) then relaxed it for up to 12 steps, towards 0.12 eV/Å. Atoms tagged 0 stayed where the potentials put them, and those tagged 2 moved as one body. The undoped stacks' and crystalline oxides' values were calculated beforehand in the DFT code, with the same PAW files. A threshold shift is the vacuum step of a blank, which is the same stack with a layer of HfO₂, less this stack's.", "check_against_measurements": "This method missed its check: for six elements, differences between mean shifts were 0.32 V off, where 0.25 was allowed and predicting no change gives 0.44. That supports a large change's direction, and not its size. The other quantities are unchecked. No measured shift was compared for Ba.", "limits": "There is no silicon channel, gate metal or fixed charge, and the layer was put at the interface by hand. The potentials have no explicit long-range electrostatics. PET-MAD's energies favour large dipoles more than r²SCAN's do, so it probably exaggerates differences between layers. The slab's free faces can set its gap. The melt's height is fixed by an assumed volume for each oxide, which the added thickness mostly repeats.", "note": "This is one small glass. Its step scatters from glass to glass by 0.6 to 1.2 V, depending on the layer, so only the mean of many is a prediction. A state's shares are as the DFT code divides it among the atoms, and another division would give other shares.", "zero_of_the_shifts": "The blank only adds HfO₂ to HfO₂, which should shift nothing, yet its vacuum step lies 0.26 ± 0.05 V from that of the stack with no layer, for an unknown cause. So the zero of these shifts is unsure by about that much, and those from the blank were mostly more negative than the measured ones.", "threshold_shift_of_all_cells_V": {"mean": -0.51, "standard_error": 0.082, "cells": 127, "mean_from_the_stack_with_no_layer": -0.246}, "r2SCAN": {"vacuum_step_hafnia_less_silica_eV": -1.526, "slab_gap_eV": 3.888, "highest_filled_state_shares": {"O": 0.95, "Si": 0.0, "Hf": 0.05, "Ta": 0.0, "Ba": 0.0}, "lowest_empty_state_shares": {"O": 0.35, "Si": 0.01, "Hf": 0.08, "Ta": 0.55, "Ba": 0.01}, "threshold_shift_V": 0.111, "largest_force_left_eV_per_angstrom": 0.119, "dopants": {"Ba": {"effective_coordination_number": 6.85, "oxygen_bond_angstrom": 2.725, "share_of_its_oxygens_on_Si": 0.21, "share_of_its_oxygens_on_Hf": 0.57}, "Ta": {"effective_coordination_number": 4.78, "oxygen_bond_angstrom": 1.925, "share_of_its_oxygens_on_Si": 0.25, "share_of_its_oxygens_on_Hf": 0.42}}, "Si_O_Si_bridges": 45, "oxygens_on_one_Si": 6, "O_O_bonds": 0}, "structure_from_the_learned_potentials": {"cell_angstrom": [10.5, 10.5, 30.0], "elements": "O O O O O Si Si O Si Si Si O Si Si O O O Si O Si Si O O Si Si Si O O O O O Si O O O O O O O O Si O O O Si O O O O O O O O Si O O O Si Si O Si Si Si O Si O Si O O O O O Hf O O O Hf O Hf O O O O O O O Hf O O O Hf Hf O O O O Hf O O O O O O Hf Hf O Hf O Hf O O Hf O O Hf Hf O O Hf O Hf O Hf O Hf O Hf O O Hf O Hf O O Hf O O O O O O O Hf Hf O Ta O O O Ta Ta O O O Ta O O Ta Ba O Ba O O Ta O O O O O", "tags": "1010110000001111001011010011000100110011101000010101110010110100101101102112222212121122122122212121111111122221112221122112111222121212212112111111111111111111111111111", "positions_angstrom": [[6.361, 4.67, 12.709], [6.463, 9.793, 5.383], [7.008, 6.034, 14.767], [7.145, 3.904, 5.764], [4.383, 5.424, 11.328], [9.406, 0.828, 9.17], [5.062, 9.721, 6.221], [4.737, 3.018, 6.307], [2.286, 0.317, 6.3], [1.471, 7.931, 7.57], [6.609, 5.971, 8.656], [3.157, 4.156, 8.037], [3.235, 6.521, 11.008], [9.748, 5.136, 11.943], [1.412, 8.326, 9.165], [0.466, 1.449, 12.506], [5.326, 6.929, 8.282], [5.747, 4.28, 6.498], [2.387, 6.869, 12.338], [3.699, 2.698, 7.497], [1.35, 9.706, 10.043], [4.263, 1.462, 11.427], [3.79, 0.089, 5.664], [7.384, 4.645, 13.964], [8.681, 3.822, 6.332], [6.807, 9.943, 8.65], [10.303, 10.22, 9.908], [3.99, 7.889, 10.547], [4.597, 8.189, 6.111], [6.177, 4.528, 8.049], [0.676, 4.201, 8.676], [3.472, 1.652, 10.018], [8.748, 3.639, 7.952], [8.982, 10.395, 5.444], [7.45, 3.444, 15.063], [6.796, 5.724, 10.23], [1.889, 9.407, 7.012], [8.011, 6.479, 7.935], [9.728, 2.241, 9.877], [7.777, 0.623, 9.229], [2.164, 4.275, 9.296], [4.516, 2.015, 8.716], [1.007, 6.414, 14.53], [9.978, 0.842, 7.66], [9.97, 1.032, 6.044], [5.452, 10.163, 7.76], [8.366, 7.775, 5.621], [2.506, 2.97, 10.207], [2.732, 6.909, 7.317], [1.534, 9.392, 11.611], [0.962, 0.732, 5.436], [9.033, 5.382, 16.423], [2.511, 0.345, 9.699], [1.016, 6.31, 12.946], [9.45, 2.54, 5.685], [2.49, 1.681, 7.174], [0.66, 0.519, 15.065], [7.912, 9.303, 5.962], [5.375, 8.529, 11.156], [6.331, 9.082, 9.957], [9.066, 6.73, 6.676], [5.93, 5.764, 11.605], [4.341, 6.862, 6.972], [4.889, 5.607, 6.067], [4.464, 0.558, 12.79], [9.337, 5.275, 5.994], [9.735, 3.71, 9.231], [5.044, 9.662, 12.226], [0.046, 7.358, 7.006], [2.281, 5.736, 9.972], [9.315, 4.692, 10.47], [7.828, 9.237, 7.596], [9.604, 9.413, 23.077], [3.907, 5.719, 17.055], [1.219, 8.015, 19.639], [0.216, 0.664, 22.798], [6.935, 7.663, 24.168], [5.784, 2.413, 24.607], [4.344, 2.412, 23.088], [2.976, 9.405, 24.55], [9.321, 9.37, 20.897], [0.532, 5.914, 24.613], [1.444, 0.236, 19.19], [5.784, 5.917, 24.607], [8.488, 8.217, 15.823], [4.11, 4.105, 18.92], [6.936, 4.164, 24.173], [2.974, 5.908, 24.561], [1.679, 2.325, 20.493], [0.217, 4.162, 22.801], [9.601, 2.414, 23.08], [0.27, 6.028, 19.295], [2.938, 0.662, 22.602], [5.464, 4.162, 22.792], [2.975, 2.404, 24.566], [6.437, 7.514, 17.695], [9.602, 5.914, 23.076], [4.196, 5.902, 20.824], [0.532, 2.411, 24.617], [1.079, 6.493, 17.473], [9.381, 0.772, 18.969], [10.485, 9.486, 17.035], [6.834, 5.929, 20.129], [3.109, 0.777, 20.411], [3.489, 3.58, 17.005], [3.787, 9.395, 21.025], [5.204, 5.896, 18.7], [5.465, 7.66, 22.782], [4.347, 5.91, 23.087], [2.942, 7.65, 22.602], [8.223, 2.417, 24.545], [8.031, 7.599, 20.438], [4.263, 0.295, 18.816], [4.104, 2.427, 21.024], [1.684, 7.659, 24.187], [1.682, 4.158, 24.193], [8.192, 4.163, 22.588], [9.205, 7.555, 18.847], [2.759, 4.069, 20.472], [8.192, 0.668, 22.588], [6.932, 0.664, 24.171], [9.342, 5.958, 20.935], [8.088, 0.863, 20.474], [8.223, 9.414, 24.538], [0.523, 2.23, 18.776], [9.331, 2.478, 20.982], [5.521, 9.326, 18.453], [2.939, 4.151, 22.609], [0.533, 9.411, 24.614], [4.349, 9.41, 23.079], [6.936, 9.466, 19.855], [1.684, 0.66, 24.189], [6.884, 2.415, 20.233], [0.22, 7.664, 22.793], [7.882, 4.08, 20.549], [5.784, 9.413, 24.601], [8.224, 5.917, 24.54], [1.133, 4.207, 19.0], [8.194, 7.661, 22.586], [8.921, 4.227, 18.873], [4.262, 7.769, 18.936], [5.462, 0.664, 22.786], [10.401, 9.42, 19.023], [2.963, 7.56, 20.534], [7.11, 2.137, 17.266], [9.566, 9.834, 15.396], [8.145, 0.543, 15.267], [2.075, 2.266, 17.488], [2.419, 4.405, 15.554], [2.271, 6.382, 16.076], [1.106, 10.455, 13.158], [10.095, 6.728, 12.18], [10.127, 9.234, 13.702], [9.843, 2.714, 17.006], [7.656, 6.662, 16.419], [8.823, 4.593, 13.174], [6.691, 5.017, 17.482], [8.228, 3.66, 17.131], [0.368, 3.157, 14.625], [0.778, 4.702, 12.443], [2.783, 10.413, 16.492], [1.692, 5.866, 20.728], [5.546, 1.079, 13.894], [6.295, 1.283, 15.709], [2.97, 8.01, 15.743], [6.073, 7.331, 12.026], [3.023, 0.344, 13.554], [4.699, 2.296, 16.128], [5.776, 10.222, 16.592]]}, "structure_after_r2SCAN": {"cell_angstrom": [10.5, 10.5, 30.0], "elements": "O O O O O Si Si O Si Si Si O Si Si O O O Si O Si Si O O Si Si Si O O O O O Si O O O O O O O O Si O O O Si O O O O O O O O Si O O O Si Si O Si Si Si O Si O Si O O O O O Hf O O O Hf O Hf O O O O O O O Hf O O O Hf Hf O O O O Hf O O O O O O Hf Hf O Hf O Hf O O Hf O O Hf Hf O O Hf O Hf O Hf O Hf O Hf O O Hf O Hf O O Hf O O O O O O O Hf Hf O Ta O O O Ta Ta O O O Ta O O Ta Ba O Ba O O Ta O O O O O", "tags": "1010110000001111001011010011000100110011101000010101110010110100101101102112222212121122122122212121111111122221112221122112111222121212212112111111111111111111111111111", "positions_angstrom": [[6.35, 4.673, 12.672], [6.463, 9.793, 5.383], [6.985, 6.154, 14.662], [7.145, 3.904, 5.764], [4.397, 5.424, 11.243], [9.406, 0.838, 9.172], [5.062, 9.721, 6.221], [4.737, 3.018, 6.307], [2.286, 0.317, 6.3], [1.471, 7.931, 7.57], [6.609, 5.971, 8.656], [3.157, 4.156, 8.037], [3.262, 6.541, 10.944], [9.779, 5.273, 11.865], [1.412, 8.338, 9.161], [0.634, 1.57, 12.384], [5.326, 6.929, 8.282], [5.747, 4.28, 6.498], [2.463, 6.905, 12.295], [3.699, 2.698, 7.497], [1.364, 9.724, 10.029], [4.304, 1.475, 11.379], [3.79, 0.089, 5.664], [7.407, 4.765, 13.889], [8.681, 3.822, 6.332], [6.807, 9.943, 8.65], [10.317, 10.241, 9.913], [4.014, 7.909, 10.49], [4.597, 8.189, 6.111], [6.177, 4.528, 8.049], [0.676, 4.201, 8.676], [3.473, 1.664, 10.001], [8.748, 3.639, 7.952], [8.982, 10.395, 5.444], [7.511, 3.554, 14.966], [6.829, 5.733, 10.22], [1.889, 9.407, 7.012], [8.011, 6.479, 7.935], [9.713, 2.257, 9.88], [7.778, 0.629, 9.22], [2.163, 4.28, 9.29], [4.516, 2.015, 8.716], [1.03, 6.572, 14.448], [9.978, 0.842, 7.66], [9.97, 1.032, 6.044], [5.452, 10.163, 7.76], [8.366, 7.775, 5.621], [2.512, 2.984, 10.207], [2.732, 6.909, 7.317], [1.602, 9.421, 11.592], [0.962, 0.732, 5.436], [9.066, 5.526, 16.259], [2.517, 0.361, 9.666], [1.052, 6.429, 12.868], [9.45, 2.54, 5.685], [2.49, 1.681, 7.174], [0.725, 0.652, 14.957], [7.912, 9.303, 5.962], [5.383, 8.539, 11.14], [6.351, 9.084, 9.954], [9.066, 6.73, 6.676], [5.931, 5.768, 11.567], [4.341, 6.862, 6.972], [4.889, 5.607, 6.067], [4.539, 0.599, 12.742], [9.337, 5.275, 5.994], [9.735, 3.721, 9.226], [5.057, 9.666, 12.215], [0.046, 7.358, 7.006], [2.278, 5.755, 9.938], [9.33, 4.747, 10.429], [7.828, 9.237, 7.596], [9.67, 9.569, 22.93], [4.029, 5.877, 16.868], [1.303, 8.175, 19.515], [0.283, 0.819, 22.651], [7.002, 7.818, 24.021], [5.85, 2.568, 24.46], [4.411, 2.567, 22.941], [3.042, 9.56, 24.403], [9.405, 9.521, 20.755], [0.598, 6.069, 24.466], [1.548, 0.381, 19.015], [5.851, 6.072, 24.46], [8.516, 8.357, 15.665], [4.14, 4.285, 18.757], [7.003, 4.319, 24.026], [3.041, 6.063, 24.414], [1.765, 2.455, 20.346], [0.284, 4.317, 22.654], [9.668, 2.569, 22.933], [0.352, 6.182, 19.176], [3.005, 0.817, 22.456], [5.531, 4.317, 22.645], [3.042, 2.559, 24.419], [6.516, 7.663, 17.587], [9.669, 6.069, 22.929], [4.277, 6.052, 20.686], [0.599, 2.566, 24.47], [1.216, 6.599, 17.367], [9.474, 0.92, 18.836], [10.541, 9.597, 16.906], [6.906, 6.083, 19.996], [3.198, 0.927, 20.263], [3.596, 3.743, 16.82], [3.879, 9.545, 20.881], [5.272, 6.047, 18.575], [5.532, 7.815, 22.635], [4.414, 6.065, 22.94], [3.008, 7.805, 22.455], [8.29, 2.572, 24.398], [8.111, 7.748, 20.293], [4.359, 0.444, 18.677], [4.186, 2.58, 20.869], [1.751, 7.814, 24.04], [1.749, 4.314, 24.046], [8.258, 4.319, 22.442], [9.291, 7.702, 18.708], [2.822, 4.212, 20.327], [8.258, 0.823, 22.441], [6.999, 0.819, 24.024], [9.422, 6.12, 20.8], [8.172, 1.018, 20.328], [8.29, 9.569, 24.391], [0.609, 2.372, 18.627], [9.399, 2.635, 20.838], [5.605, 9.467, 18.33], [3.006, 4.306, 22.462], [0.6, 9.566, 24.468], [4.415, 9.565, 22.932], [7.02, 9.617, 19.722], [1.751, 0.815, 24.042], [6.974, 2.568, 20.055], [0.286, 7.819, 22.646], [7.95, 4.23, 20.407], [5.851, 9.569, 24.454], [8.29, 6.072, 24.393], [1.156, 4.337, 18.919], [8.261, 7.816, 22.439], [8.974, 4.405, 18.736], [4.334, 7.918, 18.792], [5.529, 0.819, 22.639], [10.488, 9.568, 18.89], [3.044, 7.712, 20.393], [7.195, 2.271, 17.16], [9.62, 9.949, 15.275], [8.234, 0.697, 15.151], [2.163, 2.458, 17.321], [2.527, 4.565, 15.367], [2.37, 6.528, 15.936], [1.207, 10.573, 13.086], [10.162, 6.859, 12.056], [10.193, 9.364, 13.592], [9.915, 2.879, 16.894], [7.697, 6.803, 16.28], [8.837, 4.793, 13.102], [6.753, 5.148, 17.366], [8.288, 3.808, 17.009], [0.451, 3.269, 14.52], [0.792, 4.817, 12.384], [2.855, 10.557, 16.403], [1.782, 6.022, 20.586], [5.654, 1.165, 13.781], [6.391, 1.409, 15.595], [3.038, 8.169, 15.608], [6.062, 7.327, 12.005], [3.114, 0.425, 13.536], [4.798, 2.446, 15.973], [5.864, 10.357, 16.473]]}, "run_times": ["melt and quench of 2 cells with the learned potential PET-MAD, 64 runs (169 atoms): 2,035 to 5,130 s each on 4 vCPUs (AMD EPYC, Intel Xeon).", "r²SCAN relaxation, 128 runs (169 atoms): 124 to 1,449 s each on 16 vCPUs (AMD EPYC, Intel Xeon).", "HSE06 single point, 4 runs (169 atoms): 440 to 736 s each on 16 vCPUs (AMD EPYC, Intel Xeon)."]}